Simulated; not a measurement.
{"formula": "Rb6H4Se", "space_group": "Cmcm", "property": "effective masses", "method": {"name": "r²SCAN+rVV10 without spin–orbit coupling or phonons, as the bare bands' conductivity masses, averaged over each edge's carriers at 300 K", "program": "The DFT code and BoltzTraP2 26.3.1", "known_error": "In our tests against HSE06 with spin–orbit coupling, r²SCAN's mean masses were 8% off for the electrons of 12 semiconductors and 13% off for the holes of nine, which were mostly too light."}, "notes": ["A carrier's mass is the harmonic mean over directions.", "The distance to the next band is the least at one k-point, among the states within 0.1 eV of the edge.", "Spin–orbit coupling splits a degenerate valence top, and can make the holes' density-of-states mass lighter.", "Values are capped at 50 mₑ. A heavier mass is only rough, and the interpolation's noise can make it far too light.", "Coordinates of k are in the reciprocal axes of the conventional cell.", "The remaining notes are on the crystal's structure and ground state.", "The gap in r²SCAN+rVV10 is typically 20 to 30% too narrow, by our tests."], "structure": {"cell": {"a": 4.517, "b": 13.592, "c": 21.398}, "sites": [["Rb", "4a", 0, 0, 0], ["Rb", "4c", 0, 0.1609, 0.25], ["Rb", "8f", 0, 0.2689, 0.587], ["Rb", "8f", 0, 0.4522, 0.1577], ["H", "8f", 0, 0.0932, 0.1223], ["H", "8f", 0, 0.3623, 0.0383], ["Se", "4c", 0, 0.8371, 0.25]], "relaxed_in": "r²SCAN+rVV10", "starting_structure": "a calculated one from the Alexandria database"}, "values": {"electron_mass_mₑ": 1.3, "electron_masses_by_direction_mₑ": {"along a": 1.1, "along b": 1.4, "along c": 1.7}, "electron_density_of_states_mass_mₑ": 1.3, "effective_density_of_conduction_states_at_300_K_per_cm3": 3.9e+19, "conduction_bottom_at": "Γ", "distance_to_the_next_conduction_band_eV": 0.0, "hole_mass_mₑ": 2.3, "hole_masses_by_direction_mₑ": {"along a": 0.77, "along b": "over 50", "along c": "over 50"}, "hole_density_of_states_mass_mₑ": 6.1, "effective_density_of_valence_states_at_300_K_per_cm3": 3.8e+20, "valence_top_at": "zone-boundary point k = (0, 1, 0)", "distance_to_the_next_valence_band_eV": 0.0}, "ground_state": {"method": "r²SCAN+rVV10", "program": "dft", "energy_above_hull_meV_per_atom": 30, "magnetic_order": "none"}, "notes_on_the_results": {"notes": ["Holes, whose edge lies at the zone-boundary point k = (0, 1, 0): 0.77 mₑ along a, 89 along b and 15000 along c, with a harmonic mean of 2.30. Their density-of-states mass, with all bands and valleys, is 6.15 mₑ. Two bands meet at the edge, to within 5 meV."]}, "run_times": {"this_property": ["r²SCAN+rVV10 single point with band energies, 6 runs (22 atoms, 20 k-points): from 10 s (bands at 10 k-points) to 64 s (bands at 320 k-points) on 16 vCPUs, summing to 2.5 min.", "r²SCAN+rVV10 single point with band energies (22 atoms, 20 k-points, bands at 1 k-point): 16 s on 4 vCPUs (Intel Xeon).", "BoltzTraP2, band interpolation and Boltzmann transport (22 atoms, 5 bands, 294 irreducible k-points): 5 s on 4 vCPUs (AMD EPYC).", "Together these used 42 vCPU-minutes."]}}